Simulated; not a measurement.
{"title": "Co-reactant's ligand exchange, on amorphous SiO₂ with 4.1 OH per nm²: first AlMe₃ monomer binds at O–H and loses Me as CH₄; then the grafted group loses Me as CH₄ to another O–H; and in this step H₂O replaces the grafted group's Me with OH, releasing CH₄", "sort": "co-reactant's ligand exchange", "process": "Steps of this sort occur in a co-reactant's half-cycle of atomic layer deposition. These molecules and this surface are one of many combinations that were calculated for comparison, and need not be a working process.", "equation": "(O)₂AlMe* + H₂O → (O)₂Al(OH)* + CH₄", "notation": "A star marks what is bound to the surface. The atoms before a grafted atom count the surface's hydrogens that its ligands have taken, and it may be bonded to more. Me is methyl.", "surface": "amorphous SiO₂ with 4.1 OH per nm², carrying the product of O–H* + AlMe₃ → O–AlMe₂* + CH₄, and then of O–H* + O–AlMe₂* → (O)₂AlMe* + CH₄. Its Al atom is bonded to two O and one OH of the face's own", "molecules": ["AlMe₃, trimethylaluminium (TMA)", "H₂O, water", "CH₄, methane"], "series": [{"series": "on several surfaces: first AlMe₃ monomer binds at X–H and loses Me as CH₄; then the grafted group loses Me as CH₄ to another X–H; and in this step H₂O replaces the grafted group's Me with OH, releasing CH₄", "what_changes": "the surface", "here": "amorphous SiO₂ with 4.1 OH per nm²"}, {"series": "on amorphous SiO₂ with 4.1 OH per nm²: first MMe₃ binds at O–H and loses Me as CH₄; then the grafted group loses Me as CH₄ to another O–H; and in this step H₂O replaces the grafted group's Me with OH, releasing CH₄", "what_changes": "the central atom M", "here": "Al"}, {"series": "on amorphous SiO₂ with 4.1 OH per nm²: first AlL₃ binds at O–H and loses L as HL; then the grafted group loses L as HL to another O–H; and in this step H₂O replaces the grafted group's L with OH, releasing HL", "what_changes": "the ligand L", "here": "Me"}], "method": {"slab": "The slab was cut from a glass that the learned potential PET-MAD-S 1.6 quenched from the melt, and that r²SCAN+rVV10 relaxed to zero stress. Its lower part is held, and the cut bonds there are capped with H or OH. That potential chose which silanols to condense, and annealed the top, and r²SCAN+rVV10 then chose among several forms. This is one patch of 1.5 nm² of one glass, whose sites differ from each other and from other patches'. It has strained small rings, and hollows about 5 Å deep. The first exchange was kept to silanols with another Si's within 3.2 Å, so that a second is in reach. For this record DFT relaxed all but the 34 held atoms of the slab's 104 (AlSi₂₉CH₁₃O₆₀), in a periodic cell of 12.05 by 12.04 Å at 91° (1.45 nm²) that is 25 Å high. Any DFT that went into making the slab beforehand, as for its lattice constants, was done in our DFT code, another plane-wave PAW code.", "dft": "Plane-wave PAW DFT in VASP 6.6.1, with a cutoff of 500 eV, the Γ point alone, Gaussian smearing of 0.01 eV and a dipole correction. Each gas is one molecule in a box, at the same cutoff. The PAW datasets are VASP's Al, C_GW_new, H_GW, O_GW_new and Si, whose projectors are applied in real space on slabs. Structures were converged on r²SCAN+rVV10's own forces, to 0.03 eV/Å unless a doubt says otherwise, by our optimiser, in which a learned potential only chooses the next point. Each energy is then a single point from a fresh start, with its total moment held at a whole number. Where a closed shell on a slab had orbitals that polarise easily, or a narrow gap, a start with opposed moments was tried too, and a triplet if that won, if the gap was narrow or, in r²SCAN+rVV10, if one atom had filled and empty levels close together. A molecule with a small gap was tried at other total moments. Other methods began from r²SCAN+rVV10's moments, and on a slab kept an open shell's total. The lowest state is given, and that search can miss a lower one. The values in HSE06-D3(BJ), rev-vdW-DF2 and RPBE are such single points on r²SCAN+rVV10's structures, and not those methods' own minima or saddles. RPBE has no dispersion term, so can put a state that dispersion binds, as it does a large adsorbed molecule, far too high. Short launches in RPBE start each run, seed its spins, and print the charges of r²SCAN+rVV10's orbitals, which they then hold still. Their energies and forces, of which VASP can warn, aren't used.", "search": "Paths were searched with the potential PET-MAD (PET-MAD-S 1.6, learned from r²SCAN without spin), with D3(BJ) added. From 3 choices of reacting atoms it relaxed 215 poses with the bonds half made, tried to climb from 32 of them to saddles, and drove the bonds from 20 other starts, and found 40 paths, repeats included. The choices were of these sorts: at the grafted Al, with the molecule's hydrogen going straight to the Me; at the grafted Al, with the molecule's proton passed on by an OH bonded to one Si; at the grafted Al, with the molecule's proton passed on by an OH bonded to one Al and one Si. A second learned potential made 168 further searches for saddles and relaxed 200 poses of the adsorbed gas. 7 of the lowest paths were then tried in DFT. The record gives one that runs downhill from the gas if there is one, and otherwise the lowest, preferring those without side reactions. Each saddle has a negative curvature in DFT, and was followed down on both sides. A lower path, or another reaction altogether, may exist. Any barrier between the gas and the path's start wasn't searched for in DFT.", "zero_point_terms": "They are harmonic, from the vibrations of 12 atoms at and around the reacting bonds, with all the others held. Each is for r²SCAN+rVV10's own states, and needn't suit a method whose value is between others. DFT's are from central differences of 0.03 Å, which soften the turning of an X–H, so that a free H₂'s or HF's reads up to about 200i cm⁻¹. "}, "known_errors": ["This sort of step missed our check against measurements. Against 4 measured apparent activation energies, of silanes with silica's OH and of water with Al–CH₃, with zero-point terms added, r²SCAN+rVV10 was off by 0.27 eV on average (31% of their mean size), and too low in 2. On the same structures the error was 0.26 eV (30%) in HSE06-D3(BJ), 0.28 eV (33%) in rev-vdW-DF2, 0.48 eV (56%) in RPBE. Of 5 differences over 0.3 eV between those cases, r²SCAN+rVV10 had the right sign in 3, and was off by 0.45 eV (55%) on average. One reference was measured in supercritical CO₂, and one is our slope through two measured rates. No barrier of a metal precursor, or on a nitride, was checked. As a rough test of energies, one molecule's ligand exchanges in r²SCAN+rVV10 released this share of a whole cycle's measured heat, which includes the film's condensation: 72% for Al₂O₃. These checks, and any counts of repeated searches, are from calculations in our DFT code, another code. On our DFT code's structures for 81 cases, VASP's barriers and energies differed from that code's by a mean 0.016 eV in r²SCAN+rVV10 (1.4% of their mean size), by 0.009 eV or less in HSE06-D3(BJ) and RPBE (under 1%), and by 0.031 eV in rev-vdW-DF2 (3%). In the 38 quickest of 64 cases that were repeated whole, r²SCAN+rVV10's values differed by a median 0.013 eV (1%). But three of those searches ended with another path or site, and had values up to fourfold, or 1.5 eV, apart.", "In 97 random steps of this kind, searched with one potential, a second search with twice the tries found a path more than 0.1 eV lower, or one with no barrier, in 16, where barriers averaged 0.9 eV. Three slower ones hadn't ended, and neither search can find a mechanism that wasn't among its routes.", "In our DFT code, a finer k-mesh moved barriers and reaction energies by under 0.01 eV on average (under 1%), and by 0.17 eV at most.", "Energies are electronic ones, extrapolated to no smearing, with no zero-point, thermal or entropy terms and no spin–orbit coupling. They hold for this slab and coverage, and the slab's size wasn't varied for this case."], "doubts": ["Some of these results are doubtful; see the notes after them."], "reacting_bonds": {"site_and_mechanism": "at the grafted Al, with the molecule's hydrogen going straight to the Me", "bonds_to_form": ["H106–C101", "Al100–O105"], "bonds_to_break": ["O105–H106", "Al100–C101"]}, "outcome": "One saddle was found on the path.", "values": [{"quantity": "barrier", "definition": "The energy of the saddle less that of the adsorbed complex. The path itself starts 0.17 eV above the latter, and no barrier between those two was calculated.", "eV": {"r²SCAN+rVV10": 0.62, "HSE06-D3(BJ)": 0.7, "rev-vdW-DF2": 0.64, "RPBE": 0.65}, "agreement": "The slab's 3 methods with dispersion span 0.08 eV, or 13% of r²SCAN+rVV10's value.", "zero_point_term_to_add_eV": {"r²SCAN+rVV10": -0.09}}, {"quantity": "saddle's energy from the gas", "definition": "The energy of the saddle less that of the reactants apart. It's negative where the saddle lies below the gas's level.", "eV": {"r²SCAN+rVV10": -0.29, "HSE06-D3(BJ)": -0.11, "rev-vdW-DF2": -0.16, "RPBE": 0.3}, "agreement": "The slab's 3 methods with dispersion agree on the sign, and span 0.18 eV, or 62% of r²SCAN+rVV10's value. RPBE, without dispersion, has the opposite sign to r²SCAN+rVV10.", "zero_point_term_to_add_eV": {"r²SCAN+rVV10": 0.02}}, {"quantity": "reverse barrier", "definition": "The energy of the saddle less that of the path's end.", "eV": {"r²SCAN+rVV10": 1.47, "HSE06-D3(BJ)": 1.55, "rev-vdW-DF2": 1.48, "RPBE": 1.56}, "agreement": "The slab's 3 methods with dispersion span 0.08 eV, or 5% of r²SCAN+rVV10's value.", "zero_point_term_to_add_eV": {"r²SCAN+rVV10": -0.07}}, {"quantity": "adsorption energy", "definition": "The energy of the adsorbed complex less that of the reactants apart. It's negative where the gas binds, before it reacts. Only places near the reacting sites were searched.", "eV": {"r²SCAN+rVV10": -0.91, "HSE06-D3(BJ)": -0.81, "rev-vdW-DF2": -0.8, "RPBE": -0.35}, "agreement": "The slab's 3 methods with dispersion agree on the sign, and span 0.11 eV, or 12% of r²SCAN+rVV10's value. RPBE, without dispersion, has the same sign as r²SCAN+rVV10.", "zero_point_term_to_add_eV": {"r²SCAN+rVV10": 0.12}}, {"quantity": "reaction energy", "definition": "The energy of the products apart less that of the reactants apart. It's negative where the step releases energy. The surface after was relaxed from this path's end, and may not be in its lowest form.", "eV": {"r²SCAN+rVV10": -1.48, "HSE06-D3(BJ)": -1.35, "rev-vdW-DF2": -1.36, "RPBE": -1.29}, "agreement": "The slab's 3 methods with dispersion agree on the sign, and span 0.13 eV, or 9% of r²SCAN+rVV10's value. RPBE, without dispersion, has the same sign as r²SCAN+rVV10.", "zero_point_term_to_add_eV": {"r²SCAN+rVV10": 0.06}}, {"quantity": "reaction energy before anything leaves", "definition": "The energy of the path's end less that of the reactants apart.", "eV": {"r²SCAN+rVV10": -1.76, "HSE06-D3(BJ)": -1.66, "rev-vdW-DF2": -1.64, "RPBE": -1.26}, "agreement": "The slab's 3 methods with dispersion agree on the sign, and span 0.12 eV, or 7% of r²SCAN+rVV10's value. RPBE, without dispersion, has the same sign as r²SCAN+rVV10.", "zero_point_term_to_add_eV": {"r²SCAN+rVV10": 0.1}}, {"quantity": "desorption energy of what leaves", "definition": "The energy of the products apart less that of the path's end. It includes the surface's relaxation afterwards, and no barrier to it was searched for.", "eV": {"r²SCAN+rVV10": 0.28, "HSE06-D3(BJ)": 0.31, "rev-vdW-DF2": 0.27, "RPBE": -0.03}, "agreement": "The slab's 3 methods with dispersion agree on the sign, and span 0.04 eV, or 14% of r²SCAN+rVV10's value.", "zero_point_term_to_add_eV": {"r²SCAN+rVV10": -0.04}}], "rate_constants": {"about": "log₁₀ of rates in s⁻¹ over one saddle at one site, by harmonic transition-state theory. Each takes its method's energies, and r²SCAN+rVV10's quantum vibrations of the atoms that the zero-point terms cover, with those under 50 cm⁻¹ raised to that. The spread is that of the methods with dispersion. It isn't the whole error, since tunnelling, other paths, anharmonic motion and the other atoms' entropy are left out. None is given where a barrier is too low for the theory, or from a molecule that the method binds by under 3kT. They haven't been checked against measurements, and aren't rates of growth or etching.", "tables": [{"of": "From the gas over the saddle. It's for a free site and an ideal gas at 1 Torr, and holds while adsorbed molecules mostly desorb again. None is given where they would mostly fill the site.", "rates": [{"celsius": 100, "log10_per_second": {"r²SCAN+rVV10": null, "HSE06-D3(BJ)": 2.7, "rev-vdW-DF2": 3.3, "RPBE": -2.9}}, {"celsius": 200, "log10_per_second": {"r²SCAN+rVV10": 4.3, "HSE06-D3(BJ)": 2.3, "rev-vdW-DF2": 2.8, "RPBE": -2.1}, "spread_in_decades": 2.0}, {"celsius": 300, "log10_per_second": {"r²SCAN+rVV10": 3.7, "HSE06-D3(BJ)": 2.1, "rev-vdW-DF2": 2.5, "RPBE": -1.5}, "spread_in_decades": 1.6}, {"celsius": 400, "log10_per_second": {"r²SCAN+rVV10": 3.3, "HSE06-D3(BJ)": 1.9, "rev-vdW-DF2": 2.3, "RPBE": -1.1}, "spread_in_decades": 1.4}]}, {"of": "From the adsorbed complex over the saddle. The molecule can desorb instead, so this doesn't rank gases by how readily they react.", "rates": [{"celsius": 100, "log10_per_second": {"r²SCAN+rVV10": 5.1, "HSE06-D3(BJ)": 4.0, "rev-vdW-DF2": 4.8, "RPBE": 4.6}, "spread_in_decades": 1.1}, {"celsius": 200, "log10_per_second": {"r²SCAN+rVV10": 6.6, "HSE06-D3(BJ)": 5.7, "rev-vdW-DF2": 6.4, "RPBE": 6.2}, "spread_in_decades": 0.9}, {"celsius": 300, "log10_per_second": {"r²SCAN+rVV10": 7.6, "HSE06-D3(BJ)": 6.9, "rev-vdW-DF2": 7.4, "RPBE": 7.3}, "spread_in_decades": 0.7}, {"celsius": 400, "log10_per_second": {"r²SCAN+rVV10": 8.2, "HSE06-D3(BJ)": 7.6, "rev-vdW-DF2": 8.1, "RPBE": 8.0}, "spread_in_decades": 0.6}]}, {"of": "Backwards from the path's end over the saddle. The molecule can desorb instead, so this doesn't rank gases by how readily they react.", "rates": [{"celsius": 100, "log10_per_second": {"r²SCAN+rVV10": -7.9, "HSE06-D3(BJ)": -8.9, "rev-vdW-DF2": -8.0, "RPBE": null}, "spread_in_decades": 1.0}, {"celsius": 200, "log10_per_second": {"r²SCAN+rVV10": -4.0, "HSE06-D3(BJ)": -4.8, "rev-vdW-DF2": -4.1, "RPBE": null}, "spread_in_decades": 0.8}, {"celsius": 300, "log10_per_second": {"r²SCAN+rVV10": -1.5, "HSE06-D3(BJ)": -2.2, "rev-vdW-DF2": -1.5, "RPBE": null}, "spread_in_decades": 0.7}, {"celsius": 400, "log10_per_second": {"r²SCAN+rVV10": 0.3, "HSE06-D3(BJ)": -0.3, "rev-vdW-DF2": 0.2, "RPBE": null}, "spread_in_decades": 0.6}]}]}, "notes": ["A separate search over sites and conformers found no product of this equation alone that lies more than 0.05 eV below this path's.", "HSE06-D3(BJ)'s exact exchange is on VASP's coarser grid (PRECFOCK = Fast). "], "states": {"about": "All of these are r²SCAN+rVV10's, unless a key names another method. An atom's number is its place in the cell, and a bonded neighbour is any atom within about 1.3 times the sum of the covalent radii, which at a saddle can be a mere contact. Energies count from the surface before the step, with any arriving gas far away. An imaginary wavenumber is from DFT's curvature along a direction that the optimiser's model gave, so its size is roughly a lower limit. Stiff vibrations are the harmonic ones above 1300 cm⁻¹, of the atoms around the reacting bonds alone. A slab's gap and edges are those of the whole thin slab at its k-points, surface states and underside included, so they aren't the material's own. Where a molecule has no bound empty level, its LUMO is a state of its box. The dipole is the whole cell's, and is positive where its positive end is on top. Bader's charges are from VASP's smooth valence density, in basins that critic2 found, and in tests lay up to 0.23 e from those of our DFT code (about 6% of Si's, and 10% of H's). ", "in_order": [{"state": "the surface before the step", "is": "a minimum", "lengths_Å": {"Al100–C101": 1.93}, "stiff_vibrations_per_cm": [1440, 1443, 3009, 3081, 3094, 3767], "bonded_neighbours_Å": {"Al100": "O97 1.77, O99 1.77, O96 1.90, C101 1.93", "C101": "H104 1.09, H103 1.09, H102 1.10, Al100 1.93"}, "bader_charges_e": {"Al100": 2.44, "C101": -0.61}, "gap_eV": {"r²SCAN+rVV10": 5.24, "HSE06-D3(BJ)": 6.12}, "band_edges_from_the_vacuum_eV": {"r²SCAN+rVV10": {"highest_filled": -7.05, "lowest_empty": -1.81}, "HSE06-D3(BJ)": {"highest_filled": -7.75, "lowest_empty": -1.63}}, "dipole_e_Å": -0.35}, {"state": "the arriving gas", "is": "a molecule of H₂O", "lengths_Å": {"O105–H106": 0.96}, "stiff_vibrations_per_cm": [1629, 3778, 3882], "bonded_neighbours_Å": {"O105": "H106 0.96, H107 0.96", "H106": "O105 0.96"}, "bader_charges_e": {"O105": -1.25, "H106": 0.62}, "homo_lumo_gap_eV": {"r²SCAN+rVV10": 7.19, "HSE06-D3(BJ)": 7.95}}, {"state": "the adsorbed complex", "is": "a minimum off the path, the lowest that was found with the gas whole, which may lie at another site", "energy_eV": -0.91, "lengths_Å": {"O105–H106": 0.97, "O105–Al100": 1.95, "H107–O92": 1.63}, "bonded_neighbours_Å": {"O92": "H93 0.96, Si71 1.64", "Al100": "O99 1.85, O97 1.86, O105 1.95, O96 1.98, C101 1.95", "O105": "H106 0.97, H107 0.99, Al100 1.95", "H106": "O105 0.97", "H107": "O105 0.99"}, "bader_charges_e": {"O92": -1.45, "Al100": 2.46, "O105": -1.4, "H106": 0.67, "H107": 0.71, "sum over the atoms from the gas": -0.02}, "gap_eV": {"r²SCAN+rVV10": 4.42, "HSE06-D3(BJ)": 5.31}, "dipole_e_Å": -0.65}, {"state": "the path's start", "is": "a minimum", "energy_eV": -0.75, "lengths_Å": {"H106–C101": 2.73, "Al100–O105": 2.12, "O105–H106": 0.97, "Al100–C101": 1.96}}, {"state": "the saddle", "is": "a saddle", "energy_eV": -0.29, "lengths_Å": {"H106–C101": 1.48, "Al100–O105": 1.94, "O105–H106": 1.19, "Al100–C101": 2.1}, "angles_deg": {"O105–H106–C101": 156, "Al100–C101–H106": 58, "H106–O105–Al100": 66, "C101–Al100–O105": 81}, "imaginary_wavenumber_per_cm": 1050, "bonded_neighbours_Å": {"Al100": "O99 1.78, O97 1.79, O96 1.93, O105 1.94, H106 1.81, C101 2.10", "C101": "H104 1.09, H103 1.09, H102 1.10, Al100 2.10", "O105": "H107 0.97, H106 1.19, Al100 1.94", "H106": "O105 1.19, Al100 1.81"}, "bader_charges_e": {"Al100": 2.49, "C101": -0.67, "O105": -1.34, "H106": 0.48}, "gap_eV": {"r²SCAN+rVV10": 5.66, "HSE06-D3(BJ)": 6.53}, "dipole_e_Å": -0.14}, {"state": "the path's end", "is": "a minimum", "energy_eV": -1.76, "lengths_Å": {"H106–C101": 1.09, "Al100–O105": 1.7, "O105–H106": 4.75, "Al100–C101": 4.52}, "bonded_neighbours_Å": {"Al100": "O105 1.70, O97 1.76, O99 1.76, O96 1.88", "C101": "H102 1.09, H103 1.09, H104 1.09, H106 1.09", "O105": "H107 0.96, Al100 1.70", "H106": "C101 1.09"}, "bader_charges_e": {"Al100": 2.5, "C101": -0.05, "O105": -1.45, "H106": 0.0}, "gap_eV": {"r²SCAN+rVV10": 5.73, "HSE06-D3(BJ)": 6.86}, "dipole_e_Å": -0.49}, {"state": "the surface after the step", "is": "a minimum", "lengths_Å": {"Al100–O105": 1.7}, "stiff_vibrations_per_cm": [3763, 3882], "bonded_neighbours_Å": {"Al100": "O105 1.70, O97 1.75, O99 1.76, O96 1.88", "O105": "H107 0.96, Al100 1.70"}, "bader_charges_e": {"Al100": 2.5, "O105": -1.44}, "gap_eV": {"r²SCAN+rVV10": 5.8, "HSE06-D3(BJ)": 6.9}, "band_edges_from_the_vacuum_eV": {"r²SCAN+rVV10": {"highest_filled": -7.7, "lowest_empty": -1.9}, "HSE06-D3(BJ)": {"highest_filled": -8.63, "lowest_empty": -1.73}}, "dipole_e_Å": -0.4}, {"state": "the leaving gas", "is": "a molecule of CH₄", "lengths_Å": {"H106–C101": 1.09}, "bonded_neighbours_Å": {"C101": "H103 1.09, H102 1.09, H104 1.09, H106 1.09", "H106": "C101 1.09"}, "bader_charges_e": {"C101": 0.0, "H106": -0.01}, "homo_lumo_gap_eV": {"r²SCAN+rVV10": 9.67, "HSE06-D3(BJ)": 10.15}}]}, "structures": {"about": "Positions in Å of the reacting groups and the atoms that hold them, with the vacuum along +z. The slab is periodic in its plane, so two bonded atoms may be printed a cell apart. The minima and saddles are r²SCAN+rVV10's.", "the path's start": "O96 8.07 5.34 15.59; O97 8.37 2.86 15.90; O99 10.79 5.16 15.71; Al100 9.38 4.24 16.48; C101 9.05 4.75 18.34; H102 9.67 4.28 19.11; H103 8.01 4.53 18.61; H104 9.18 5.83 18.47; O105 11.05 3.03 16.95; H106 11.14 3.04 17.91; H107 11.64 3.73 16.59", "the saddle": "O96 8.13 5.41 15.69; O97 8.30 2.91 15.85; O99 10.79 5.18 15.66; Al100 9.47 4.17 16.32; C101 9.12 4.57 18.35; H102 9.50 4.20 19.31; H103 8.05 4.36 18.38; H104 9.27 5.65 18.38; O105 10.78 2.98 17.11; H106 10.15 3.61 17.90; H107 11.64 3.40 17.02", "the path's end": "O96 8.09 5.56 15.84; O97 8.34 2.94 15.75; O99 10.73 5.12 15.51; Al100 9.38 4.26 16.25; C101 5.02 4.95 15.29; H102 3.97 4.76 15.08; H103 5.60 4.73 14.39; H104 5.13 6.00 15.56; O105 9.72 3.90 17.88; H106 5.33 4.30 16.11; H107 10.40 4.36 18.36"}, "notes_on_the_results": {"doubts": ["Another proposed path, which might be lower, came to nothing in DFT. Its hardest step came after the ligand was freed."]}, "run_times": ["search for the lowest product with the learned potential PET-MAD and D3(BJ), 3 runs (107 to 114 atoms): 627 to 748 s each on 16 vCPUs (AMD EPYC).", "first guesses at the step's saddles with the learned potential PET-MAD and D3(BJ), 3 runs (107 to 114 atoms): 640 to 732 s each on 16 vCPUs (AMD EPYC).", "relaxations with a learned potential, and not DFT, 4 runs (102 to 109 atoms): 22 to 59 s each on one shared H100.", "checks of the proposed structures with the learned potential PET-MAD and D3(BJ), 4 runs (107 to 114 atoms): 56 to 305 s each on 8 vCPUs (AMD EPYC, Intel Xeon).", "r²SCAN+rVV10 relaxation in VASP, with the learned potential PET-MAD choosing the steps, 21 runs (101 to 109 atoms): 215 to 732 s each on 32 vCPUs (AMD EPYC, Intel Xeon).", "r²SCAN+rVV10 single point in VASP, after a rough start in RPBE, 24 runs (101 to 109 atoms): 202 to 4,310 s each on 32 vCPUs (AMD EPYC, Intel Xeon).", "r²SCAN+rVV10 relaxation of a molecule in VASP, with the learned potential PET-MAD choosing the steps, 4 runs (3 to 13 atoms): 89 to 1,055 s each on 8 vCPUs (AMD EPYC, Intel Xeon).", "r²SCAN+rVV10 single point of a molecule in VASP, after a rough start in RPBE, 4 runs (3 to 13 atoms): 80 to 161 s each on 8 vCPUs (AMD EPYC, Intel Xeon).", "search for the step's paths with the learned potential PET-MAD and D3(BJ) (107 atoms): 6,326 s on 16 vCPUs (AMD EPYC).", "searches for saddles and their ends with a learned potential, and not DFT, 3 runs (107 atoms): 26 to 204 s each on one shared H100.", "turning groups about their bonds, with no energies: 4 s on 4 vCPUs (AMD EPYC).", "r²SCAN+rVV10 search for saddles and their ends in VASP, with the learned potential PET-MAD choosing the steps (107 atoms): 16,807 s on 32 vCPUs (AMD EPYC).", "rev-vdW-DF2 single point of a molecule in VASP, after a rough start in RPBE, 2 runs (3 to 5 atoms): 31 to 32 s each on 8 vCPUs (AMD EPYC, Intel Xeon).", "RPBE single point of a molecule in VASP, after a rough start in RPBE, 2 runs (3 to 5 atoms): 17 to 25 s each on 8 vCPUs (AMD EPYC).", "HSE06-D3(BJ) single point of a molecule in VASP, after a rough start in RPBE, 2 runs (3 to 5 atoms): 25 to 35 s each on 8 vCPUs (AMD EPYC).", "rev-vdW-DF2 single point in VASP, after a rough start in RPBE, 5 runs (102 to 107 atoms): 140 to 261 s each on 16 vCPUs (AMD EPYC, Intel Xeon).", "RPBE single point in VASP, after a rough start in RPBE, 5 runs (102 to 107 atoms): 151 to 236 s each on 16 vCPUs (AMD EPYC, Intel Xeon).", "HSE06-D3(BJ) single point in VASP, after a rough start in RPBE, 5 runs (102 to 107 atoms): 413 to 647 s each on 32 vCPUs (AMD EPYC, Intel Xeon).", "r²SCAN+rVV10 force constants by finite differences in VASP, 5 runs (102 to 107 atoms): 2,570 to 9,607 s each on 32 vCPUs (AMD EPYC, Intel Xeon).", "r²SCAN+rVV10 force constants by finite differences in VASP, 2 runs (3 to 5 atoms): 363 to 656 s each on 8 vCPUs (AMD EPYC)."]}